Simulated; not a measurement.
{"formula": "Zr4CuO2", "space_group": "Cmcm", "property": "optical response and colour of a metal", "method": {"name": "r²SCAN", "program": "dft", "known_error": "In our tests on 21 metals, its reflectance near 633 nm missed the measured one by 4 percentage points in the median, but by 19 to 28 in copper, TiN and AuAl₂, and in an earlier test by 38 in VN."}, "notes": ["The spectrum is that of independent particles, without local fields or spin–orbit coupling. The free electrons' damping isn't calculated, but taken as 0.1 eV. The transitions between bands are smeared by 0.1 eV, and their lifetimes, which would smooth peaks and dips, are left out.", "A reflectance is a flat surface's at normal incidence, and the colour is that of its mirror reflection in daylight. They and ε are means over polarisations. The film is free-standing and has that mean ε, and the sunlight is AM1.5G. The sphere is far smaller than the wavelength, and a value for a range is a mean over photon energy.", "The lowest plasmon is taken as the first energy at which ε₁ rises through zero with an ε₂ under 2, or under 5 if that zero is sharp. The strongest peak of energy loss can lie far higher. Over 8 eV ε₁ often grazes zero, so the plasmon can be many eV wide, and another zero could have counted. Its energy hasn't been tested against measurement.", "The remaining notes are on the crystal's structure and ground state.", "r²SCAN binds monovalent Cu in oxides too weakly against divalent Cu and the metal, by about 0.1 eV for each Cu atom in our test against measurement. So it makes Cu₂O unstable against CuO and Cu, though the real one is stable."], "structure": {"cell": {"a": 3.395, "b": 11.008, "c": 11.356}, "sites": [["Zr", "4a", 0, 0, 0], ["Zr", "4c", 0, 0.4328, 0.25], ["Zr", "8f", 0, 0.2627, 0.6076], ["Cu", "4c", 0, 0.1177, 0.25], ["O", "8f", 0, 0.3752, 0.0635]], "relaxed_in": "r²SCAN", "starting_structure": "a calculated one from the Alexandria database"}, "values": {"unscreened_plasma_energy_of_free_electrons_eV": 3.34, "least_unscreened_plasma_energy_over_polarisations_eV": 2.74, "polarisation_of_plasmon_and_onset": "along a", "lowest_plasmon_eV": 14.84, "interband_onset_eV": null, "reflectance_percent": {"450 nm": 52, "550 nm": 55, "633 nm": 55, "650 nm": 55}, "permittivity_at_633_nm": {"ε1": 0.64, "ε2": 21}, "interband_ε2": {"0.5 eV": 30, "0.75 eV": 41, "1 eV": 35, "1.25 eV": 28, "1.5 eV": 26, "2 eV": 21, "3 eV": 13, "5 eV": 8.1}, "colour_CIELAB": {"L*": 79, "a*": -1, "b*": 3, "C*": 3}, "sunlight_absorbed_by_an_opaque_piece_percent": 43, "daylight_through_a_10_nm_film_percent": 22, "width_of_hyperbolic_range_eV": 0.0, "absorption_of_a_small_sphere_in_water_um2_per_um3": {"400 to 700 nm": 16, "700 to 1350 nm": 5.0}, "mean_interband_ε2_from_800_to_2500_nm": 33}, "ground_state": {"method": "r²SCAN", "program": "dft", "energy_above_hull_meV_per_atom": 52, "magnetic_order": "none"}, "notes_on_the_results": {"notes": ["The free electrons' plasma energy is 3.34 eV (4.0 along a, 2.7 along b and 3.1 along c). The plasmon is given for light polarised along a, where the crystal conducts best. That polarisation's ε₁ first rises through zero at 1.66 eV, but with an ε₂ of 20 that is too damped to count as a plasmon. The lowest zero that is sharp, or has little loss, is the plasmon at 14.84 eV.", "Up to 8 eV, the mean ε₂ of the transitions between bands has a local peak of 41 at 0.8 eV. For light polarised along a, the ε₂ of the transitions between bands is already over 1 at 0.3 eV, the lowest energy that is looked at, so no onset is given. A clear window, in which it stays under 1 just above the plasmon, is looked for only where the plasmon lies under 5 eV.", "At 633 nm, by axis, ε is 1.4 + 20i along a, −5.0 + 21i along b and 5.5 + 23i along c. Depending on the polarisation, it reflects 53% along a, 59% along b and 53% along c, a contrast of 7 points by the unrounded values.", "The absorption of a small sphere of it in water has no strong, clear peak between 0.5 and 5 eV, but rises to 56 μm² per μm³ by 5 eV. The sphere's plasmon needs ε₁ near −3.5 and a small ε₂.", "From 3.55 eV to 5.13 eV, ε₁ is negative for one polarisation and positive for another, and that is the widest of several such stretches. But to count as hyperbolic it has to be larger in size than ε₂ in both, and no such range is 0.05 eV wide. Within that stretch it comes nearest at 4.04 eV, where ε is 0.85 + 6.5i along a, 1.8 + 8.5i along b and −2.2 + 9.2i along c."]}, "run_times": {"this_property": ["r²SCAN single point with independent-particle optics (14 atoms, 324 k-points, 105 empty bands): 51 min on 4 vCPUs (AMD EPYC)."]}}